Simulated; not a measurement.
{"formula": "CsPbInCl6", "space_group": "P312", "property": "band gap", "method": {"name": "HSE06, without phonons or spin–orbit coupling, but for the values that name the coupling", "program": "dft"}, "notes": ["HSE06's band edges were sought on its k-mesh, at points where the ground state's bands lie at or near their edges, and where its own levels pointed to a narrower gap. So a place that symmetry doesn't fix is usually taken from those bands, and is only rough.", "The change that spin–orbit coupling makes to the gap is from HSE06 made self-consistent with it.", "In our tests on five halides of Tl or Pb, HSE06's gap with the coupling was 0.4 to 1.0 eV narrower than the measured one.", "Coordinates of k are in the reciprocal axes of the conventional cell."], "values": {"band_gap_eV": 4.53, "gap_type": "indirect", "valence_top_at": "near k = (0.33, 0.33, 0.36)", "conduction_bottom_at": "Γ", "least_direct_gap_eV": 4.77, "least_direct_gap_at": "near k = (0.08, 0.08, 0)", "band_gap_with_spin_orbit_eV": 4.5, "least_direct_gap_with_spin_orbit_eV": 4.64}, "structure": {"cell": {"a": 7.138, "c": 7.312}, "sites": [["Cs", "1a", 0, 0, 0], ["Pb", "1d", "1/3", "2/3", 0.5], ["In", "1f", "2/3", "1/3", 0.5], ["Cl", "6l", 0.3898, 0.0374, 0.7042]], "relaxed_in": "r²SCAN+rVV10", "starting_structure": "a calculated one from the Alexandria database"}, "ground_state": {"method": "r²SCAN+rVV10", "program": "dft", "energy_above_hull_meV_per_atom": 67, "band_gap_eV": 3.85, "band_gap_with_spin_orbit_eV": 3.82, "magnetic_order": "none"}, "notes_on_the_results": {"on_the_method": {"known_error": "In our tests on ten ionic halides to which it gave 4 to 6 eV, HSE06 was 1.1 to 2.6 eV narrower than the measured band gap."}}, "run_times": {"this_property": ["HSE06 single point with band energies, 2 runs (9 atoms): 10 s (12 k-points, bands at 2 k-points) and 40 s (3×3×3 k-mesh, bands at 7 k-points) on 16 vCPUs.", "HSE06+SOC single point with band energies (9 atoms, 12 k-points, bands at 2 k-points): 2.0 min on 16 vCPUs (Intel Xeon).", "Together these used 46 vCPU-minutes."]}}